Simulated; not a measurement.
{"formula": "Y3Co4B4C3", "space_group": "I4/mmm", "property": "relaxed structure and formation energy", "method": {"name": "r²SCAN", "program": "dft", "known_error": "On magnetic metals in our tests, it missed measured formation enthalpies by 0.08 eV per atom and volumes by 2% on average. Its competing phases and elements may have used any of our builds. Put on one zero, their energies agreed within 0.13 meV per atom in nine of ten, but about one magnetic run in fifty ended in another state."}, "notes": ["A learned potential took the relaxation's first steps, and DFT finished it. No distortion of lower symmetry was looked for, except any that an order of spins or orbitals brings, so the crystal may be unstable against one.", "The hull is built from a list of measured and predicted phases of these elements, in the same method. Most of those were relaxed by a learned potential and then loosely by DFT, which in a few left the potential's cell as it was.", "In our tests the cohesive energies of 22 transition metals missed by 0.4 eV per atom on average, and a compound carries its elements' errors in proportion.", "The states at the Fermi level are averaged over about 0.1 eV.", "A label such as Y1 counts that element's sites, in the structure's order.", "Our list of phases has no other structure of this formula, so none was compared.", "r²SCAN puts the magnetic metals Cr, Fe and Co too low in energy beside many of their compounds, so one that has been made can seem unstable, most of all where that element is among its competing phases. In our tests, the formation energies of CoSb, Co₂P, Zr₂Co, HfCo₂, FeGe, FeSi and Cr₃Si lay about 0.1 to 0.2 eV per atom above measured ones, but those of Pt's alloys with Cr or Fe (CrPt₃, FePt, FePt₃ and Fe₃Pt) lay about as far below.", "r²SCAN can give a metal moments that are too large, or that the real one lacks, and can choose the wrong order."], "structure": {"cell": {"a": 3.52, "c": 25.98}, "sites": [["Y", "2a", 0, 0, 0], ["Y", "4e", 0, 0, 0.2986], ["Co", "8g", 0, 0.5, 0.1009], ["B", "4e", 0, 0, 0.1461], ["B", "4e", 0, 0, 0.4424], ["C", "2b", 0, 0, 0.5], ["C", "4e", 0, 0, 0.204]], "relaxed_in": "r²SCAN", "before_relaxation": {"source": "a calculated one from the Open Quantum Materials Database", "space_group": "I4/mmm", "cell": {"a": 3.545, "c": 25.622}, "sites": [["Y", "2a", 0, 0, 0], ["Y", "4e", 0, 0, 0.2996], ["Co", "8g", 0, 0.5, 0.1009], ["B", "4e", 0, 0, 0.1446], ["B", "4e", 0, 0, 0.4414], ["C", "2b", 0, 0, 0.5], ["C", "4e", 0, 0, 0.2038]]}}, "values": {"formation_energy_eV_per_atom": -0.43, "energy_above_hull_meV_per_atom": 58, "cohesive_energy_eV_per_atom": 6.06, "band_gap_eV": 0.0, "states_at_fermi_level_per_eV_per_atom": 0.43, "unenhanced_sommerfeld_coefficient_mJ_per_K2_per_mol_of_atoms": 1.01, "density_g_per_cm3": 6.0, "volume_Å3_per_atom": 11.5, "magnetic_order": "antiferromagnetic", "kind_of_order_is_decided_in_this_method": true, "net_moment_μB_per_formula_unit": 0.0, "dimensions_of_bonding": 3, "is_polar": false, "nearest_neighbours_Å": {"B–C": 1.5, "Co–B": 2.09, "Y–C": 2.46}, "neighbours": {"Y1": "4 C at 2.49 Å, 8 B at 2.90 Å, 8 Co at 3.16 Å and 4 Y at 3.52 Å", "Y2": "5 C (1 at 2.46 and 4 at 2.49 Å), 4 B at 2.87 Å, 4 Co at 3.15 Å and 8 Y (4 at 3.52 and 4 at 3.55 Å)", "Co": "4 B (2 at 2.09 and 2 at 2.12 Å), 4 Co at 2.49 Å and 4 Y (2 at 3.15 and 2 at 3.16 Å) [CoB₄ tetrahedron, angles 107 to 115°]", "B1 and B2": "1 C at 1.50 Å and 4 Co at 2.09 to 2.12 Å", "C1": "2 B at 1.50 Å (180° apart) and 4 Y at 2.49 Å", "C2": "1 B at 1.50 Å and 5 Y (1 at 2.46 and 4 at 2.49 Å)"}, "lowest_mixture_of_other_formulas": [{"formula": "YCo2B2", "space_group": "I4/mmm", "share_of_atoms": 0.536, "formation_energy_eV_per_atom": -0.526, "structure_is_from": "the Materials Project"}, {"formula": "YCoC2", "space_group": "Cc", "share_of_atoms": 0.286, "formation_energy_eV_per_atom": -0.387, "structure_is_by_analogy": true}, {"formula": "YB2C2", "space_group": "P4/mbm", "share_of_atoms": 0.179, "formation_energy_eV_per_atom": -0.537, "structure_is_from": "the Materials Project"}], "energy_above_that_mixture_meV_per_atom": 58}, "notes_on_the_results": {"notes": ["Through its 4 C, Y1 shares edges with 4 Y, and corners with 4 Y (Y–C–Y 180°). Through its 5 C, Y2 shares edges with 8 Y, and corners with 4 Y (Y–C–Y 177°). That count leaves out Co and B.", "The formation energy is relative to hcp Y (ferromagnetic in r²SCAN, unlike the real metal; the moments lower that metal by about 40 meV per Y atom), ferromagnetic fcc Co (lower in r²SCAN than its usual form), α-rhombohedral B and graphite."]}, "run_times": {"relaxation_and_ground_state": ["The learned potential PET-OMat, first guess at the structure, which DFT may not use (14 atoms): 12 s on 4 vCPUs (AMD EPYC).", "r²SCAN single point, 4 runs (14 atoms): from 10 s (256 k-points, light settings) to 27 s (256 k-points, spin-polarised, light settings) on 4 vCPUs (AMD EPYC), summing to 66 s.", "r²SCAN single point, 11 runs (spin-polarised): from 9 s (14 atoms, 392 k-points, light settings) to 55 s (28 atoms, 196 k-points, light settings) on 16 vCPUs (AMD EPYC), summing to 4.2 min.", "r²SCAN relaxation, 3 runs (spin-polarised): from 19 s (14 atoms, 256 k-points, 5 steps) to 56 s (28 atoms, 128 k-points, 7 steps) on 16 vCPUs (AMD EPYC), summing to 95 s.", "r²SCAN single point, 3 runs (spin-polarised, light settings): from 32 s (28 atoms, 128 k-points) to 81 s (14 atoms, 256 k-points) on 16 vCPUs (AMD EPYC), summing to 2.5 min.", "r²SCAN single point (14 atoms, 256 k-points, spin-polarised, light settings): 3.9 min on 4 vCPUs (AMD EPYC).", "r²SCAN single point with band energies (14 atoms, 675 k-points, bands at 151 k-points, spin-polarised): 28 s on 16 vCPUs (AMD EPYC).", "Together these used 2.7 vCPU-hours."]}}